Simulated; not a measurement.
{"material": "amorphous SiO₂/largely crystalline HfO₂ with an oxide layer of 75% Nd and 25% Mo", "family": "dipole layers between amorphous silica and largely crystalline hafnia", "design": {"dopant": "Nd", "codopant": "Mo", "share": 25}, "added_cations_1e14_per_cm2": {"Mo": 1.81, "Nd": 5.44}, "method": "Learned potentials made this structure. NEP89 quenched the two films, and PET-MAD relaxed them, and then, with every mass set to 25 u, melted the middle of the stack at 5000 K, held it at 3200 K for 4.5 ps, cooled it to 1400 K in 9 ps and then to 100 K, and relaxed it. r²SCAN in our DFT code at 500 eV (PAW, Γ point, dipole correction) then relaxed it for up to 12 steps, towards 0.12 eV/Å. Atoms tagged 0 stayed where the potentials put them, and those tagged 2 moved as one body. The undoped stacks' and crystalline oxides' values were calculated beforehand in our DFT code, with the same PAW files. A threshold shift is the vacuum step of a blank, which is the same stack with a layer of HfO₂, less this stack's. The learned potential is poor for open 4f shells, so it melted La in place of Nd, and only the DFT relaxation tells the two apart. There Nd is trivalent, with its 4f electrons held in the core, so their levels are left out of the gap.", "check_against_measurements": "This method missed its check: for six elements, differences between mean shifts were 0.32 V off, where 0.25 was allowed and predicting no change gives 0.44. That supports a large change's direction, and not its size. The other quantities are unchecked. No measured shift was compared for Mo. No measured shift was compared for Nd.", "limits": "There is no silicon channel, gate metal or fixed charge, and the layer was put at the interface by hand. The potentials have no explicit long-range electrostatics. PET-MAD's energies favour large dipoles more than r²SCAN's do, so it probably exaggerates differences between layers. The slab's free faces can set its gap. The melt's height is fixed by an assumed volume for each oxide, which the added thickness mostly repeats.", "note": "This is one small glass. Its step scatters from glass to glass by 0.6 to 1.2 V, depending on the layer, so only the mean of many is a prediction. A state's shares are as our DFT code divides it among the atoms, and another division would give other shares.", "caution": "Some of these results are doubtful; see the notes after them.", "zero_of_the_shifts": "The blank only adds HfO₂ to HfO₂, which should shift nothing, yet its vacuum step lies 0.26 ± 0.05 V from that of the stack with no layer, for an unknown cause. So the zero of these shifts is unsure by about that much, and those from the blank were mostly more negative than the measured ones.", "threshold_shift_of_all_cells_V": {"mean": -0.444, "standard_error": 0.076, "cells": 126, "mean_from_the_stack_with_no_layer": -0.181}, "r2SCAN": {"vacuum_step_hafnia_less_silica_eV": -0.07, "slab_gap_eV": 1.819, "highest_filled_state_shares": {"O": 0.94, "Si": 0.0, "Hf": 0.03, "Nd": 0.02, "Mo": 0.0}, "lowest_empty_state_shares": {"O": 0.37, "Si": 0.0, "Hf": 0.0, "Nd": 0.03, "Mo": 0.59}, "threshold_shift_V": -1.313, "largest_force_left_eV_per_angstrom": 0.058, "dopants": {"Mo": {"effective_coordination_number": 3.93, "oxygen_bond_angstrom": 1.788, "share_of_its_oxygens_on_Si": 0.12, "share_of_its_oxygens_on_Hf": 0.12}, "Nd": {"effective_coordination_number": 5.11, "oxygen_bond_angstrom": 2.388, "share_of_its_oxygens_on_Si": 0.39, "share_of_its_oxygens_on_Hf": 0.43}}, "Si_O_Si_bridges": 44, "oxygens_on_one_Si": 8, "O_O_bonds": 0}, "structure_from_the_learned_potentials": {"cell_angstrom": [10.5, 10.5, 30.0], "elements": "O O O O O O O O Si O Si O O O Si O Si O O Si O Si O O Si Si Si O O O Si O O O Si O Si O O O Si O O O O O O O O Si Si Si Si O Si O O O O Si O O Si O Si O Si O O O Si Si Hf O O Hf Hf O O O O Hf O O O O O Hf O Hf O O O O Hf O O Hf O Hf O Hf O O O O O O Hf O O O O Hf Hf Hf O Hf O O Hf O O O Hf O Hf O O O Hf Hf O O Hf O Hf O O O Hf O Hf O O Nd Nd Nd Mo Mo O O Nd O O O O O O O O O O O Nd Nd O", "tags": "00101010110110110010100000011110010101010110100010100010111100111010101121212222121221211112112121121212221122221211212211212212212211211112121111111111111111111111111", "positions_angstrom": [[5.346, 7.885, 5.728], [6.791, 5.822, 6.129], [7.024, 2.243, 10.271], [0.037, 2.566, 6.944], [6.259, 6.511, 11.999], [3.437, 4.273, 8.363], [8.794, 5.578, 12.236], [1.665, 0.792, 5.976], [5.294, 10.295, 15.513], [8.404, 10.4, 10.466], [1.586, 2.216, 6.738], [7.288, 4.98, 10.161], [10.397, 8.884, 11.116], [2.336, 8.826, 7.474], [7.241, 0.684, 9.731], [1.818, 2.875, 10.399], [7.77, 0.373, 6.577], [4.191, 5.452, 6.104], [6.538, 2.495, 14.809], [1.474, 7.513, 7.951], [6.735, 4.041, 12.618], [8.383, 5.905, 6.398], [7.542, 0.557, 8.172], [5.347, 9.317, 7.924], [9.937, 8.491, 6.188], [5.214, 8.133, 9.039], [2.143, 9.734, 6.113], [0.227, 3.722, 12.21], [5.206, 2.035, 12.388], [4.484, 8.119, 10.525], [9.551, 10.187, 11.568], [5.153, 6.782, 8.124], [8.458, 3.424, 8.263], [4.616, 4.058, 14.26], [2.932, 2.97, 9.178], [1.957, 1.731, 12.888], [5.375, 6.476, 6.527], [6.195, 9.012, 12.487], [8.534, 5.994, 8.023], [4.516, 8.849, 15.416], [9.028, 3.075, 6.765], [4.196, 0.769, 14.724], [9.907, 4.859, 9.982], [8.937, 9.77, 6.278], [0.732, 6.371, 11.722], [9.098, 7.178, 5.651], [3.725, 9.862, 5.672], [1.899, 6.135, 7.171], [6.716, 8.114, 9.833], [8.52, 4.809, 9.134], [5.998, 7.932, 11.282], [2.922, 4.879, 6.932], [5.168, 9.394, 6.296], [10.449, 7.977, 7.642], [7.42, 9.19, 13.68], [0.84, 8.941, 5.409], [5.702, 0.319, 10.331], [10.44, 1.083, 11.524], [8.736, 9.882, 12.961], [0.974, 2.357, 11.711], [6.382, 10.398, 5.863], [2.355, 1.893, 8.124], [1.161, 7.828, 11.103], [4.297, 2.522, 9.937], [5.753, 3.158, 13.569], [8.192, 1.866, 6.069], [5.503, 1.917, 10.791], [2.261, 3.598, 6.14], [1.626, 7.453, 9.564], [8.988, 4.465, 5.914], [10.208, 5.14, 11.563], [7.28, 5.262, 11.76], [4.01, 2.478, 24.166], [0.595, 7.839, 17.129], [2.721, 4.231, 24.536], [5.706, 7.688, 19.084], [1.345, 4.23, 23.066], [0.222, 9.48, 22.769], [8.002, 5.973, 22.575], [7.997, 9.475, 22.575], [6.832, 4.125, 20.906], [4.007, 9.478, 24.166], [1.602, 5.978, 19.062], [5.476, 5.979, 22.768], [5.161, 7.728, 24.587], [1.596, 4.2, 20.926], [2.748, 9.478, 22.583], [5.569, 4.268, 19.18], [4.407, 6.009, 18.828], [0.37, 4.262, 19.246], [9.568, 2.437, 18.77], [7.966, 7.727, 24.527], [6.832, 0.784, 20.862], [1.879, 3.25, 15.026], [1.344, 7.731, 23.068], [9.385, 7.756, 20.682], [2.716, 0.728, 24.538], [3.056, 9.428, 20.443], [1.627, 7.799, 20.884], [4.012, 5.978, 24.164], [9.667, 9.57, 18.912], [6.596, 4.229, 23.061], [4.105, 4.216, 20.633], [10.407, 7.731, 24.591], [5.163, 4.228, 24.588], [2.718, 7.731, 24.539], [9.376, 4.23, 20.616], [9.381, 0.786, 20.77], [9.255, 9.478, 24.159], [2.752, 5.982, 22.582], [0.225, 2.48, 22.77], [5.471, 9.48, 22.771], [6.444, 7.518, 17.15], [9.257, 2.479, 24.159], [5.579, 0.655, 19.084], [0.29, 0.79, 19.352], [5.158, 0.729, 24.59], [2.994, 2.474, 20.43], [7.965, 0.731, 24.524], [10.405, 0.729, 24.588], [0.35, 7.742, 19.213], [4.296, 9.332, 18.677], [7.968, 4.231, 24.536], [6.875, 7.726, 20.863], [6.588, 0.73, 23.058], [7.999, 2.487, 22.576], [8.246, 9.5, 20.458], [0.228, 5.981, 22.775], [10.41, 4.227, 24.59], [4.136, 0.683, 20.547], [1.342, 0.73, 23.066], [9.257, 5.977, 24.162], [10.088, 1.54, 14.901], [1.597, 0.746, 20.927], [6.591, 7.73, 23.058], [4.174, 7.736, 20.661], [3.054, 6.008, 20.445], [1.854, 1.051, 16.48], [1.68, 9.6, 18.917], [2.75, 2.476, 22.584], [8.278, 6.001, 20.471], [5.473, 2.48, 22.77], [8.181, 2.484, 20.427], [6.916, 5.856, 19.054], [9.581, 6.082, 18.796], [3.572, 10.137, 12.748], [5.622, 6.172, 15.623], [4.145, 2.678, 16.284], [1.372, 4.892, 15.706], [1.268, 1.29, 14.799], [7.723, 7.825, 14.435], [2.289, 8.535, 11.994], [2.458, 9.063, 16.751], [6.858, 9.528, 19.003], [5.469, 0.609, 16.924], [5.691, 4.168, 17.075], [1.574, 2.508, 18.991], [7.854, 5.229, 15.839], [1.591, 10.077, 14.373], [6.886, 2.445, 18.822], [2.88, 5.69, 16.135], [6.714, 10.227, 14.709], [0.391, 5.886, 14.714], [4.32, 2.47, 18.751], [7.866, 3.152, 16.567], [8.826, 7.123, 16.454], [0.336, 4.406, 17.071]]}, "structure_after_r2SCAN": {"cell_angstrom": [10.5, 10.5, 30.0], "elements": "O O O O O O O O Si O Si O O O Si O Si O O Si O Si O O Si Si Si O O O Si O O O Si O Si O O O Si O O O O O O O O Si Si Si Si O Si O O O O Si O O Si O Si O Si O O O Si Si Hf O O Hf Hf O O O O Hf O O O O O Hf O Hf O O O O Hf O O Hf O Hf O Hf O O O O O O Hf O O O O Hf Hf Hf O Hf O O Hf O O O Hf O Hf O O O Hf Hf O O Hf O Hf O O O Hf O Hf O O Nd Nd Nd Mo Mo O O Nd O O O O O O O O O O O Nd Nd O", "tags": "00101010110110110010100000011110010101010110100010100010111100111010101121212222121221211112112121121212221122221211212211212212212211211112121111111111111111111111111", "positions_angstrom": [[5.346, 7.885, 5.728], [6.791, 5.822, 6.129], [7.055, 2.24, 10.241], [0.037, 2.566, 6.944], [6.27, 6.537, 12.011], [3.437, 4.273, 8.363], [8.819, 5.643, 12.18], [1.665, 0.792, 5.976], [5.281, 10.53, 15.263], [8.451, 10.379, 10.403], [1.586, 2.216, 6.738], [7.275, 5.028, 10.129], [10.443, 8.894, 11.083], [2.336, 8.826, 7.474], [7.272, 0.678, 9.727], [1.823, 2.928, 10.373], [7.77, 0.373, 6.577], [4.191, 5.452, 6.104], [6.588, 2.551, 14.708], [1.474, 7.513, 7.951], [6.822, 4.036, 12.532], [8.383, 5.905, 6.398], [7.542, 0.557, 8.172], [5.347, 9.317, 7.924], [9.937, 8.491, 6.188], [5.214, 8.133, 9.039], [2.143, 9.734, 6.113], [0.218, 3.72, 12.19], [5.245, 2.068, 12.308], [4.495, 8.118, 10.52], [9.605, 10.209, 11.507], [5.153, 6.782, 8.124], [8.458, 3.424, 8.263], [4.692, 4.161, 14.088], [2.932, 2.97, 9.178], [2.004, 1.756, 12.804], [5.375, 6.476, 6.527], [6.217, 9.085, 12.396], [8.534, 5.994, 8.023], [4.423, 9.142, 14.957], [9.028, 3.075, 6.765], [4.222, 1.067, 14.512], [9.906, 4.832, 9.966], [8.937, 9.77, 6.278], [0.773, 6.351, 11.641], [9.098, 7.178, 5.651], [3.725, 9.862, 5.672], [1.899, 6.135, 7.171], [6.724, 8.095, 9.806], [8.52, 4.809, 9.134], [6.014, 7.947, 11.261], [2.922, 4.879, 6.932], [5.168, 9.394, 6.296], [10.449, 7.977, 7.642], [7.441, 9.291, 13.574], [0.84, 8.941, 5.409], [5.726, 0.313, 10.289], [10.475, 1.105, 11.426], [8.775, 9.97, 12.894], [0.991, 2.376, 11.674], [6.382, 10.398, 5.863], [2.355, 1.893, 8.124], [1.197, 7.826, 11.092], [4.309, 2.49, 9.878], [5.799, 3.183, 13.462], [8.192, 1.866, 6.069], [5.525, 1.912, 10.73], [2.261, 3.598, 6.14], [1.663, 7.467, 9.546], [8.988, 4.465, 5.914], [10.228, 5.144, 11.54], [7.309, 5.304, 11.726], [4.047, 2.668, 23.816], [0.556, 7.999, 16.78], [2.758, 4.422, 24.186], [5.702, 7.876, 18.754], [1.382, 4.42, 22.716], [0.26, 9.671, 22.419], [8.04, 6.164, 22.225], [8.034, 9.666, 22.224], [6.878, 4.32, 20.558], [4.044, 9.668, 23.816], [1.627, 6.172, 18.712], [5.513, 6.17, 22.418], [5.198, 7.919, 24.237], [1.629, 4.398, 20.571], [2.786, 9.669, 22.233], [5.593, 4.471, 18.892], [4.428, 6.18, 18.523], [0.401, 4.457, 18.896], [9.574, 2.635, 18.367], [8.004, 7.917, 24.177], [6.875, 0.98, 20.522], [2.038, 3.331, 14.924], [1.381, 7.922, 22.717], [9.419, 7.951, 20.343], [2.753, 0.919, 24.187], [3.069, 9.599, 20.102], [1.656, 7.977, 20.54], [4.05, 6.168, 23.814], [9.654, 9.749, 18.545], [6.633, 4.42, 22.711], [4.133, 4.405, 20.335], [10.444, 7.921, 24.241], [5.2, 4.419, 24.238], [2.756, 7.922, 24.189], [9.412, 4.414, 20.257], [9.422, 0.983, 20.392], [9.292, 9.668, 23.808], [2.79, 6.172, 22.232], [0.262, 2.671, 22.42], [5.508, 9.671, 22.421], [6.384, 7.703, 16.822], [9.294, 2.67, 23.809], [5.607, 0.849, 18.804], [0.323, 0.967, 18.976], [5.196, 0.92, 24.24], [3.008, 2.669, 20.099], [8.003, 0.922, 24.173], [10.443, 0.92, 24.237], [0.373, 7.934, 18.883], [4.266, 9.463, 18.324], [8.006, 4.422, 24.186], [6.912, 7.91, 20.512], [6.626, 0.921, 22.708], [8.036, 2.678, 22.225], [8.271, 9.686, 20.109], [0.265, 6.172, 22.424], [10.447, 4.418, 24.239], [4.154, 0.851, 20.218], [1.379, 0.92, 22.715], [9.294, 6.168, 23.811], [10.229, 1.648, 14.894], [1.62, 0.934, 20.555], [6.628, 7.92, 22.707], [4.2, 7.923, 20.35], [3.074, 6.193, 20.117], [2.033, 1.118, 16.398], [1.664, 9.748, 18.586], [2.788, 2.667, 22.234], [8.3, 6.193, 20.135], [5.51, 2.671, 22.42], [8.229, 2.674, 20.084], [6.956, 6.051, 18.702], [9.591, 6.282, 18.46], [3.591, 10.1, 12.781], [5.726, 6.171, 15.332], [4.202, 2.829, 16.096], [1.49, 5.044, 15.428], [1.404, 1.385, 14.739], [7.735, 7.914, 14.288], [2.317, 8.498, 11.996], [2.476, 9.152, 16.485], [6.854, 9.712, 18.68], [5.432, 0.772, 16.693], [5.746, 4.354, 16.799], [1.59, 2.714, 18.646], [7.914, 5.383, 15.601], [1.678, 10.146, 14.307], [6.916, 2.619, 18.488], [2.984, 5.897, 15.828], [6.738, 10.367, 14.557], [0.568, 5.902, 14.29], [4.354, 2.675, 18.47], [7.928, 3.317, 16.386], [8.75, 7.291, 16.328], [0.35, 4.63, 16.737]]}, "notes_on_the_results": {"known_limit": "Where our DFT code holds a lanthanide's 4f shell in the core, it uses pslibrary's PAW files with an added f projector. That projector was set by agreement with VASP, so a repeat in VASP isn't wholly independent. "}, "run_times": ["melt and quench of 2 cells with the learned potential PET-MAD, 64 runs (167 atoms): 3,159 to 6,174 s each on 4 vCPUs (AMD EPYC).", "r²SCAN relaxation in our DFT code, 128 runs (167 atoms): 173 to 892 s each on 16 vCPUs (AMD EPYC, Intel Xeon).", "HSE06 single point in our DFT code, 4 runs (167 atoms): 528 to 905 s each on 16 vCPUs (AMD EPYC)."]}